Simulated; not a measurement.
{"defect": "a vacancy of O", "passivant": "F", "place": "0.8 Å into the amorphous HfO₂ from interface 1, amorphous In₃GaZn₂O₈ under amorphous HfO₂", "stack": "amorphous HfO₂ on amorphous In₃GaZn₂O₈", "series": ["the passivants of one O vacancy (at O210, a vacancy of O) in a stack of amorphous HfO₂ on amorphous In₃GaZn₂O₈, by the passivant", "F at the O vacancy of amorphous HfO₂ in a stack of amorphous HfO₂ on amorphous In₃GaZn₂O₈, by its depth at interface 1, amorphous In₃GaZn₂O₈ under amorphous HfO₂", "F, at the vacancy that O210 leaves in a stack of amorphous HfO₂ on amorphous InGa₃Zn₂O₈, and in stacks made from the same glass, by the channel's share of In among In and Ga"], "model": "The clean cell has 260 atoms and is 11.0 × 11.0 Å in the plane. It repeats 14 Å of amorphous In₃GaZn₂O₈ and 12 Å of amorphous HfO₂, with no vacuum. The periodic stack has 14 Å of amorphous In₃GaZn₂O₈ and 12 Å of amorphous HfO₂, with two abrupt interfaces and no hydrogen. Both glasses were melted and quenched together, with walls to keep their cations from mixing, on the learned potential NEP89, and then annealed on the learned potential PET-MAD, while a restraint kept the layers from polarising along the normal. This one was chosen from 8 that r²SCAN relaxed, by their energies, gaps, built-in fields and odd coordinations. It was quenched as InGaZnO₄, and In then replaced half of the Ga, evenly in depth and on the sites with more neighbours. r²SCAN aged it by keeping whichever of 812 local disturbances lowered it, and relaxed its atoms and its period at a fixed area. The glass rearranged on that replacement, with atoms moving by up to 2.3 Å, so a site may have other neighbours than in the InGaZnO₄ stack. The disorder of so small a cell leaves a built-in field of about 0.4 V/nm in the amorphous In₃GaZn₂O₈, in r²SCAN. It is one model of many possible local structures.", "method": "Plane-wave PAW DFT in our DFT code, with waves that fade out about a cutoff of 510 eV and end at 561, the one k-point (¼, ¼, ¼) and 0.01 eV of Gaussian smearing. The meta-GGA r²SCAN and the screened hybrid HSE06 each relaxed all the atoms, at a fixed lattice. The learned potential PET-MAD, which knows no charge, relaxed 34 starts of the bare defect and 46 with the passivant, and proposed their forms. Rough neutral single points, and then the relaxed states' orbitals, suggested which charges could be stable with the Fermi level between about -0.4 and 3.9 eV on HSE06's scale below. No charge past ±4 was tried, nor past ±2 in a cell that differs from the clean one only by an O atom or an added H. r²SCAN relaxed the likeliest forms, and any that were built by rule, with the charge +2, +1 or 0 when bare and +1 or 0 with the passivant. In each charge that the bare defect or the passivated one held, it also relaxed any new form among the lowest two that another learned potential found from those forms and 32 or more distortions. For the bare and the passivated defect that search had two rounds, whose starts and forms are counted together, repeats included. The second had more and other distortions, and handed up to twice as many forms to r²SCAN. HSE06 relaxed the lowest of them, and further starts. Each charge's lowest state was then solved again with a free spin and a search for lower electronic states. A charge counts only if it stays at the defect, and its periodic images are removed by this study's own solution of Komsa and Pasquarello's model for layered dielectrics. The single points are only of the charges that HSE06 holds. So small a cell can't show a shallow level. A layer's band edges are calculated apart, in the same functional on a k-mesh, and lined up by the potential at its inner atoms. They are the bulk material's, and lack a thin layer's confinement, though a monolayer's are those of the lone sheet. A crystal's have r²SCAN's shift from spin–orbit coupling, which nothing else has, and a glass's lie in the tails of its bands. No energy has vibrations or temperature.", "known_errors": "Against 10 measured activation energies of H₂'s reaction with dangling bonds and of the H's loss, with zero-point terms, HSE06 was 0.35 eV off on average (16% of their size). That missed our marks, but beat predicting no change between like cases. The others' mean misses were: HISS 0.36 eV (17%), r²SCAN 0.39 eV (18%). At the Si and Ge of a channel, its barriers counted from H₂ in the gas were on average 0.33 eV too low (21%), and its energies to free an H atom 0.48 eV too high (18%). Some of the measured barriers count from H₂ dissolved in the oxide, which could move that first error by 0.1 eV (6%) either way. Those are all in Si, SiGe, SiC or SiO₂, and no other material's, passivant's or step's energy was checked. r²SCAN's anharmonic X–H stretches were on average 2.6% from 12 measured ones, some of them on free surfaces. That failed our check, as it did no better between like cases than predicting no change. Against 10 measured levels of dangling bonds at Si and SiC under SiO₂, HSE06 was 0.58 eV off on average (28% of the gap). That failed our check, as it did no better between like cases than predicting no change. On Si its +1/0 levels were on average 0.31 eV too low (28%), and its 0/−1 levels 0.13 eV too high (12%). On SiC those of a C adatom over a second-layer C, which may not be the measured centre, were 2.01 eV too high (62%). Against 46 measured levels of main-group defects in bulk crystals, placed in the middle of such stacks' channels, HSE06 gave a value for 43, and was 0.13 eV off on average (7% of the gap). That missed our marks, but beat predicting no change between like cases. Against 24 measured levels of transition metals placed likewise, HSE06 was 0.18 eV off on average (13% of the gap). That passed our check. Against 9 measured levels in insulators, which are less surely assigned, HSE06 gave a value for 7, and was 0.54 eV off on average (8% of the insulator's calculated gap), mostly too low. That missed our marks, but beat predicting no change between like cases. Against 36 measured valence offsets at insulators, HSE06 was 0.73 eV off on average (36% of their size), mostly too low. That missed our marks, but beat predicting no change between like cases. HSE06's isotropic hyperfine couplings were a median of 22% from 9 measured ones. That missed our marks, but beat predicting no change between like cases. A 4×4 k-mesh moved r²SCAN's formation energies of seven defects by up to 0.03 eV (about 1%) in a stack on Si that is 12 Å wide, and a Si vacancy's by 0.18 eV (about 5%) in one of 11 Å. The search for forms had one round unless the method says two, and it can miss a lower one, above all in a glass. After one round, a harder search put some charge over 0.1 eV lower in r²SCAN in 18 of 70 random defects, by 0.55 eV on average (19% of those formation energies) and up to 1.3. After two, a third round did so in 8 of 50 others, by 0.47 eV on average (23% of those formation energies) and up to 1.0. A state with fewer than two unpaired electrons had our DFT code's light search for lower electronic states, and its standard one lowered none of 180 such states. In 139 defects, VASP's r²SCAN levels on the same structures differed by 0.02 eV on average (0.8% of the first layer's HSE06 gap). In 73 cases drawn at random, a wider search from another seed found a passivated form over 0.1 eV lower in r²SCAN for 21, by up to 3.44 eV (74% of its binding energy). In 69 cases, VASP's r²SCAN binding energy on the same structures differed by 0.03 eV on average (0.5%).", "notes": ["The lone interstitial: In HSE06's charge −1 it brings the new bonds O92–Hf180, Hf165–F261, Hf166–O254, Hf167–F261 and Hf172–F261. Charge +1 is lower in part of the gap, with holes in a new bond between two of the stack's anions beside the F. At the valence edge only the ion is used, since such a glass can trap holes in that way by itself.", "Where a charge has rebonded, that goes into its binding and reaction energies too.", "Bare: In HSE06's charge +2 every held start rebonded, so that the defect left the site at which it was made, or spread into the glass. A level to a charge that stayed includes that rearrangement, which needn't be undone when the carrier returns.", "Bare: No vacancy was annealed. An ionic glass can close up around an ionised one, so charge +2 may reach lower forms, which would raise its levels. In two bulk cells of amorphous IGZO, anneals gained 0.5 to 0.9 eV, though much of that may have been the glass's own ageing.", "Bare: The defect may have further levels in its own layer's wider gap, since a charge whose orbital lies in the bands of amorphous In₃GaZn₂O₈ can't be kept on it here.", "Bare: At a level outside the gap of amorphous In₃GaZn₂O₈, one of the two charges would in time give its carrier to those bands. It stays at the defect here, since this thin cell's gap is wider or its own atoms hold it.", "With the passivant: Other charges were tried only in r²SCAN, which gave none that HSE06 took up. This cell can't show a shallow level.", "With the passivant: The defect may have further levels in its own layer's wider gap, since a charge whose orbital lies in the bands of amorphous In₃GaZn₂O₈ can't be kept on it here."], "conventions": "Edges, levels and orbitals count from each functional's own valence edge of amorphous In₃GaZn₂O₈, where that layer comes nearest to the bare defect, though a lone interstitial inside that layer counts from the edge at its own place. A built-in field makes that edge vary with depth, which moves any energy that changes the charge. A binding energy is what it takes to remove the passivant, and a reaction energy is negative where passivation gives energy off. An energy at an edge or at mid-gap has the Fermi level there in amorphous In₃GaZn₂O₈, and each defect in its lowest held charge. Atoms keep their numbers in the clean stack, added ones follow those, and z runs across the layers. Each near atom is at its periodic image nearest the defect, so a bond may cross the cell's edge. An IAO charge is an atom's charge in our DFT code's intrinsic atomic orbitals.", "band_edges_eV": {"HSE06": {"amorphous In₃GaZn₂O₈": {"valence": 0.0, "conduction": 2.26}, "amorphous HfO₂": {"valence": -0.42, "conduction": 5.13}}, "HISS": {"amorphous In₃GaZn₂O₈": {"valence": 0.0, "conduction": 3.19}, "amorphous HfO₂": {"valence": -0.47, "conduction": 5.89}}, "TASK": {"amorphous In₃GaZn₂O₈": {"valence": 0.0, "conduction": 2.07}, "amorphous HfO₂": {"valence": -0.6, "conduction": 4.72}}, "r²SCAN": {"amorphous In₃GaZn₂O₈": {"valence": 0.0, "conduction": 1.18}, "amorphous HfO₂": {"valence": -0.52, "conduction": 3.93}}}, "binding_energy_eV": {"against a free F atom": {"at the valence edge": {"HSE06": 2.24, "HISS": 1.93, "r²SCAN": 3.39}, "at mid-gap": {"HSE06": 3.37, "HISS": 3.53, "r²SCAN": 3.98}, "at the conduction edge": {"HSE06": 4.51, "HISS": 5.12, "r²SCAN": 4.57}}, "against interstitial F, as found at one place 5.7 Å into the amorphous HfO₂": {"at the valence edge, with that as the fluoride ion": {"HSE06": 0.3}, "at mid-gap, with that as the fluoride ion": {"HSE06": 0.3}, "at the conduction edge, with that as the fluoride ion": {"HSE06": 0.3}}}, "reaction_energy_at_mid-gap_eV": {"exchanging atoms with F₂ molecules": {"HSE06": -2.6, "HISS": -2.88, "r²SCAN": -3.13}, "from HF, giving off 1/2 H₂": {"HISS": 0.16}}, "effect on the gap of amorphous In₃GaZn₂O₈": {"bare, it has the charge +2 across the gap, as a fixed charge or an ionised donor; with the passivant, it has the charge +1 across the gap, as a fixed charge or an ionised donor": ["HSE06", "HISS", "r²SCAN"]}, "lowest_held_charges_as_the_Fermi_level_rises_through_that_gap": {"bare": {"HSE06": ["+2"], "HISS": ["+2"], "TASK": ["+2"], "r²SCAN": ["+2"]}, "passivated": {"HSE06": ["+1"], "HISS": ["+1"], "r²SCAN": ["+1"]}}, "charge_transition_levels_eV": {"bare": {"+2/0": {"HSE06": 3.86, "HISS": 4.49, "TASK": 3.5}}, "passivated": "No deep level was found."}, "agreement_of_the_functionals": {"spread_of_the_binding_energy_at_mid-gap": "0.61 eV, or 18% of HSE06's binding energy", "all_give_the_reaction_with_the_elements_one_sign": true, "all_give_one_effect_on_the_gap": true}, "bare_at_mid-gap_in_HSE06": [{"charge": "+2", "net_spin_moment_mu_B": 0, "atoms": [{"atom": "Hf173", "bonds_angstrom": {"O136": 1.933, "O201": 2.036, "O229": 2.172, "O243": 2.178, "O139": 2.212, "O89": 2.278, "O64": 2.641}, "iao_charge": 1.51, "iao_charge_in_the_clean_stack": 1.53}, {"atom": "Hf161", "bonds_angstrom": {"O76": 2.016, "O72": 2.089, "O229": 2.137, "O213": 2.143, "O104": 2.184, "O201": 2.246}, "iao_charge": 1.65, "iao_charge_in_the_clean_stack": 1.62}, {"atom": "Hf174", "bonds_angstrom": {"O257": 2.027, "O117": 2.029, "O137": 2.058, "O201": 2.13, "O130": 2.165, "O221": 2.219}, "iao_charge": 1.58, "iao_charge_in_the_clean_stack": 1.55}, {"atom": "In5", "bonds_angstrom": {"O250": 2.009, "O249": 2.066, "O105": 2.069, "O191": 2.266}, "bond_angles_degrees": [79.4, 83.5, 93.7, 111.9, 131.4, 141.0], "iao_charge": 1.2, "iao_charge_in_the_clean_stack": 1.2}, {"atom": "O195", "bonds_angstrom": {"In2": 2.155, "Hf143": 2.165, "In15": 2.173, "Hf144": 2.533}, "bond_angles_degrees": [82.7, 89.1, 93.4, 104.4, 114.7, 140.6], "iao_charge": -0.83, "iao_charge_in_the_clean_stack": -0.85}, {"atom": "Hf167", "bonds_angstrom": {"O92": 1.914, "O254": 2.021, "O221": 2.07, "O139": 2.156, "O243": 2.2, "O246": 2.27}, "iao_charge": 1.5, "iao_charge_in_the_clean_stack": 1.5}, {"atom": "O201", "bonds_angstrom": {"Hf173": 2.036, "Hf174": 2.13, "Hf161": 2.246}, "bond_angles_degrees": [106.5, 114.0, 126.4], "iao_charge": -0.79, "iao_charge_in_the_clean_stack": -0.81}, {"atom": "Hf172", "bonds_angstrom": {"O232": 1.988, "O89": 2.003, "O97": 2.016, "O187": 2.016, "O243": 2.163}, "iao_charge": 1.57, "iao_charge_in_the_clean_stack": 1.57}], "distances_across_the_defect_angstrom": {"Hf173–Hf161": 3.43, "Hf173–Hf174": 3.49, "Hf161–Hf174": 3.91}, "new_bonds_angstrom": {"Hf144–O195": 2.53, "Hf161–O201": 2.25, "Hf174–O221": 2.22}, "broken_bonds_angstrom": {"In5–O195": 3.06, "Hf167–O201": 4.28, "Hf172–O201": 4.42}, "largest_move_of_a_host_atom_angstrom": {"within 5 Å": 2.53, "beyond": 0.44}, "included_correction_for_periodic_images_eV": 0.08}], "passivated_in_HSE06": [{"charge": "+1", "net_spin_moment_mu_B": 0, "atoms": [{"atom": "F261", "bonds_angstrom": {"Hf161": 2.247, "Hf173": 2.249, "Hf174": 2.386}, "bond_angles_degrees": [96.4, 109.3, 125.4], "iao_charge": -0.51}], "new_bonds_angstrom": {"Hf161–F261": 2.25, "Hf173–F261": 2.25, "Hf174–F261": 2.39}, "largest_move_of_a_host_atom_angstrom": {"within 5 Å": 0.15, "beyond": 0.12}, "included_correction_for_periodic_images_eV": 0.05, "near_atoms_angstrom": {"F261": [0.0, 0.0, 0.0], "Hf161": [1.32, -1.58, -0.9], "Hf173": [-0.81, -0.74, 1.96], "Hf174": [0.74, 2.12, 0.81], "O229": [0.77, -2.02, 1.17], "O201": [-0.4, 1.39, 2.27], "O257": [1.24, 2.09, -1.18], "O137": [2.34, 0.9, 1.31], "O89": [-2.63, 0.43, 1.25], "O63": [-2.43, -0.9, -1.42], "O104": [-1.07, -2.77], "Zn55": [-1.72, -2.57, -0.69], "O136": [-1.98, -2.22, 1.26], "O72": [2.99, -1.47, 0.34], "O76": [0.14, -3.11, -1.31], "In28": [-1.57, -0.02, -3.12], "O130": [-0.79, 3.41, 0.0]}}], "higher_forms_with_the_passivant": {"charge +1": {"r²SCAN": [{"eV_higher": 0.51, "net_spin_moment_mu_B": 0, "new_bonds_angstrom": {"Zn60–O114": 2.03, "O114–Hf161": 2.24, "Hf161–F261": 2.35, "Hf173–F261": 2.21, "Hf174–F261": 2.33}, "broken_bonds_angstrom": {"In9–O121": 2.76, "In23–O114": 3.38, "In34–O114": 3.95, "Zn60–O109": 2.76}}]}}, "charges_tried_and_not_held_with_the_passivant": {"r²SCAN": {"0": "an electron lay in the stack's own empty states, wholly or in part"}}, "run_times": ["r²SCAN relaxation in our DFT code, 28 runs (259 to 261 atoms): 131 to 1,075 s each on 16 vCPUs (AMD EPYC, Intel Xeon).", "search of the defect's forms with the learned potential PET-MAD, 6 runs (259 to 261 atoms): 120 to 531 s each on 16 vCPUs (AMD EPYC, Intel Xeon).", "r²SCAN single point with a search for lower states in our DFT code, 5 runs (259 to 261 atoms): 163 to 566 s each on 32 vCPUs (AMD EPYC, Intel Xeon).", "r²SCAN rough single points on the proposed forms in our DFT code, 8 runs (259 to 261 atoms): 42 to 315 s each on 16 vCPUs (AMD EPYC, Intel Xeon).", "relaxations with a learned potential, and not DFT, 7 runs (259 to 261 atoms): 7 to 12 s each on one shared H100.", "HSE06 relaxation in our DFT code, 5 runs (259 to 260 atoms): 24 to 90 s each on one H200.", "HSE06 single point with a search for lower states in our DFT code, 2 runs (260 atoms): 1,199 to 3,642 s each on 32 vCPUs (AMD EPYC, AMD EPYC 9755).", "HSE06 single point with a search for lower states in our DFT code, 2 runs (259 atoms): 58 to 315 s each on one H200.", "HISS single point with a search for lower states in our DFT code, 4 runs (259 to 260 atoms): 1,479 to 4,140 s each on 32 vCPUs (AMD EPYC, AMD EPYC 9755).", "TASK single point with a search for lower states in our DFT code, 3 runs (259 to 260 atoms): 177 to 936 s each on 32 vCPUs (AMD EPYC, Intel Xeon).", "HSE06 relaxation in our DFT code, 2 runs (260 to 261 atoms): 322 to 330 s each on 32 vCPUs (AMD EPYC).", "HSE06 relaxation in our DFT code (261 atoms): 24 s on one H100.", "HSE06 single point with a search for lower states in our DFT code, 2 runs (261 atoms): 66 to 69 s each on one H100."]}